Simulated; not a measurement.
{"formula": "BaSrMgSi2O7", "space_group": "P2_1", "property": "point defect", "of": {"defect": "La on Ba's site"}, "method": {"name": "r²SCAN supercell at one k-point, searched from several starting structures in PBEsol, relaxed in VASP, given its energies by single points in our DFT code, corrected for its size, and set against HSE06's band edges", "program": "VASP 6.6.1 for the supercells' structures, with our DFT code for their energies, our DFT code for the band edges and the permittivity, and pydefect 0.10.1 for the correction", "known_error": "Twenty donors' levels were 0.15 eV from measured ones on average, but the seven deeper than 0.1 eV were 0.4 off and the worst 1.4; formation energies were 0.5 eV off for Schottky and Frenkel pairs, nearly all in halides, and a like calculation of neutral oxygen vacancies was 0.8 eV off. All those tests but the oxygen vacancies' had VASP's energies for the supercells, and not our DFT code's. The cells weren't relaxed again in our DFT code, which would usually change the energies only slightly."}, "notes": ["Charges from +1 to −1 were calculated, in a supercell of 48 atoms whose images lie 9.6 Å apart. There, at one mean-value k-point, away from Γ, VASP relaxed eleven defect structures with PBEsol, and then, with r²SCAN, the best at each charge that the defect held. A relaxation stops, often at its first step in the second functional, once it is predicted to gain under 4 meV more in the first or 8 meV in the second, and that gain is counted. One that runs out of steps may have up to 50 meV left. The size correction (after Kumagai and Oba) uses a static permittivity of 7.1 to 8.4 by axis.", "The remaining notes are on the crystal's structure and ground state.", "The gap in r²SCAN is typically 20 to 30% too narrow, by our tests."], "caution": "Some of these results are doubtful; see the notes after them.", "structure": {"cell": {"a": 5.275, "b": 8.122, "c": 8.126, "beta": 90.91}, "sites": [["Ba", "2a", 0.0131, 0, 0.0881], ["Sr", "2a", 0.0042, 0.6662, 0.4162], ["Mg", "2a", 0.4979, 0.8335, 0.747], ["Si", "2a", 0.4446, 0.4708, 0.6016], ["Si", "2a", 0.4562, 0.1952, 0.8767], ["O", "2a", 0.2397, 0.6911, 0.1273], ["O", "2a", 0.2513, 0.9727, 0.4045], ["O", "2a", 0.2953, 0.4111, 0.4347], ["O", "2a", 0.3109, 0.0274, 0.8189], ["O", "2a", 0.3122, 0.642, 0.6613], ["O", "2a", 0.3357, 0.2551, 0.0503], ["O", "2a", 0.3492, 0.3333, 0.7404]], "relaxed_in": "r²SCAN", "starting_structure": "a calculated one from the Materials Project"}, "values": {"host_band_gap_eV": 6.3, "stable_charges": [1, 0], "further_charges_may_be_stable": true, "transition_levels": [{"charges": "+1/0", "above_valence_band_eV": null, "below_conduction_band_eV": null}], "formation_energy_with_fermi_level_at_valence_band_top_eV": {"+1": -3.98, "0": null}, "formation_energy_with_fermi_level_in_mid_gap_eV": -0.83, "growth_for_these_energies": {"favours_the_defect": "most", "chemical_potentials_from_elements_at_0_K_eV": {"La": -2.68, "Ba": -2.02}, "in_equilibrium_with": ["elemental Si", "solid Ba₂MgSi₂O₇ from the Materials Project", "solid Sr₂MgSi₂O₇ from the Materials Project", "solid Mg₂SiO₄ from the Materials Project", "solid SrLa₄Si₃O₁₃ from the Materials Project", "solid BaSr₂MgSi₂O₈ from the Materials Project"]}, "unpaired_electrons": {"+1": 0, "0": 1}}, "ground_state": {"method": "r²SCAN", "program": "our DFT code", "energy_above_hull_meV_per_atom": 1, "magnetic_order": "none"}, "notes_on_the_results": {"notes": ["Aligned by the mean electrostatic potential, HSE06's valence-band top lies 0.81 eV below r²SCAN's, and its conduction-band bottom 0.27 eV above r²SCAN's, whose gap is 5.22 eV with the supercell's settings. Unless it is said below, a deep level stays put while those edges move, so its depth changes by that edge's shift.", "The formation energies and levels are from single points in our DFT code with r²SCAN, at the same k-point, on the structures that VASP relaxed: the perfect cell's and the defect's at charges of +1, 0 and −1, and also as the trapped electron distorts it. The elements' energies are our DFT code's too, as the chemical potentials are. The structures, the spins, the orbitals that decide which states count and the relaxation that follows a capture are VASP's. So are r²SCAN's own gap and band edges above.", "It isn't known whether the defect can turn negative.", "At a charge of +1, it has 8 O at 2.47 to 2.76 Å, where Ba had 8 O at 2.68 to 2.92 Å. At a charge of 0 the defect has the localised electron. 100% of its orbital is on one La. The La's 8 bonds to O, of 2.47 to 2.76 Å, lengthen by between 0.08 and 0.23 Å.", "These energies put the crystal 1 meV per atom above its competing phases of other formulas, which is within the functional's error, so it is taken as level with them, which narrows the chemical potentials' range or fixes them.", "The following capture's numbers are only for information, and aren't settled, since the energy of one of its two charges isn't. At a charge of 0 the defect can capture a hole from the valence-band top, which frees 4.47 eV. The atoms then move, by 2.8 amu^½ Å in mass-weighted distance, and give 1.32 eV to phonons, so the emission peaks at 3.15 eV. Of that relaxation, 0.55 eV is the correction for the cell's size, mostly for the ions' polarisation beyond it. The motion and its forces are only those within the cell. By the forces that set off that motion, the phonons' mean energy is 54 meV, and so the Huang–Rhys factor is 24. That makes the band 0.63 eV wide at half its height in the cold, and 0.71 eV at 300 K. The two states' parabolas cross 1.9 eV up, which is the classical barrier to capture without light. Any error in HSE06's gap passes into these energies.", "Where La has a partly filled d or f shell, its levels are less sure, since r²SCAN misplaces such a shell. At a charge of −1 the extra electrons spread widely from each of the search's usual starting structures that settled in PBEsol, whose conduction band lies too low. So four distorted starting structures were relaxed again at a k-point where that band lies 0.82 eV higher. The lowest structure that kept those electrons localised was relaxed in r²SCAN at the usual k-point, and kept them there too.", "At a charge of 0 the electron settles on La, whose empty 4f levels r²SCAN puts too low, so that charge's energy and levels aren't settled.", "These numbers aren't settled, and are only for information. With the Fermi level at the valence-band top, the formation energy came out at 0.49 eV at a charge of 0. A localised carrier's energy is from an orbital of the distorted cell without it, and moves with its band edge from r²SCAN to HSE06. Counted from the valence-band top, the runs put the level (+1/0) at 4.47 eV.", "With the Fermi level at the valence-band top, the formation energy is 8.46 eV at a charge of −1. By these runs that charge is never stable, and in a larger cell the defect may not keep it.", "O₂ is taken as no richer than at 1000 K and 1 bar, and all else is at 0 K. With the Fermi level less than 3.98 eV above the valence-band top its energy is below zero, so it would form until it had pushed the Fermi level back.", "Only the nearest neighbours are listed, so longer bonds may be left out. HSE06 often makes so wide a gap too narrow, by a few tenths of an eV or, in the widest, by over 2 eV, so levels may lie further from one edge or both than is given, and one just inside the true gap may be missed. The edges' error also passes into the formation energies of charged states, and of those with a shallow or localised carrier.", "Since r²SCAN puts La's 4f levels too low, the charge of 0 may not be stable at all."]}, "run_times": {"this_property": ["Our DFT code, r²SCAN single point (24 atoms, 24 k-points): 21 s on 4 vCPUs (Intel Xeon).", "Our DFT code, HSE06 single point (24 atoms, 16 k-points): 82 s on 16 vCPUs (Intel Xeon).", "Our DFT code, r²SCAN single point with band energies (24 atoms, 54 k-points, bands at 4 k-points): 32 s on 4 vCPUs (Intel Xeon).", "Our DFT code, r²SCAN DFPT Γ-point phonons, permittivity and Born charges with their ground state (24 atoms, 24 k-points, further k-points of its own for the field's response): 59 s on 16 vCPUs (AMD EPYC).", "pydefect, finite-size charge corrections, 18 runs: 2 to 3 s each on 4 vCPUs, summing to 37 s.", "Our DFT code, r²SCAN single point, 5 runs (48 atoms, 1 k-point): from 13 s (charged cell) to 56 s (spin-polarised) on 4 vCPUs (Intel Xeon), summing to 2.9 min.", "Our DFT code, r²SCAN single point with band energies (24 atoms, 54 k-points, bands at 12 k-points): 71 s on 4 vCPUs (Intel Xeon).", "Its runs, timed or not, include those on the perfect crystal, and any on an element, but not those behind its hull of competing phases."]}}